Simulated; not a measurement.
{"formula": "Cs3AuGe4", "space_group": "Pmmn", "property": "dielectric response", "method": {"name": "r²SCAN perturbation theory, at 0 K", "program": "dft", "known_error": "In our tests against measurements, in r²SCAN, electronic permittivities over 5, in transition metals' compounds, were typically 16% too high (12 crystals), and static ones under 20 in those compounds were 13% off (10, mostly measured at room temperature)."}, "notes": ["In our tests on crystals that have gaps under 1.5 eV and no Pb or Bi, the electronic permittivity was up to 40% off.", "The indices and the reflectance, at normal incidence, hold well below the gap and above the vibrations, and the polarisability is by Clausius and Mossotti's relation. A single permittivity is a mean over directions, and the single index and the reflectance follow from the mean electronic permittivity. The principal indices are listed lowest first, and the birefringence is their spread.", "Tensors have x along a and y in the plane of a and b, and a Born tensor is that of the atom at its site's listed position, with a row for each direction of the field. An element's sites are numbered in the structure's order.", "The listed frequencies are harmonic, at Γ and transverse, with each degenerate set given once. Stability away from Γ wasn't calculated.", "The values leave out spin–orbit coupling.", "The remaining notes are on the crystal's structure and ground state.", "In an intermetallic compound, boride, carbide or silicide of a transition metal, the gap in r²SCAN can be too wide as well as too narrow.", "With spin–orbit coupling a gap in r²SCAN is usually too narrow, so it needn't be nearer the real one than the gap without."], "caution": "Some of these results are doubtful; see the notes after them.", "structure": {"origin_choice": 2, "cell": {"a": 7.268, "b": 13.158, "c": 6.162}, "sites": [["Cs", "2a", 0.25, 0.25, 0.0675], ["Cs", "4e", 0.25, 0.0159, 0.6572], ["Au", "2b", 0.25, 0.75, 0.8027], ["Ge", "4e", 0.25, 0.6461, 0.1658], ["Ge", "4f", 0.5636, 0.25, 0.564]], "relaxed_in": "r²SCAN", "starting_structure": "a measured one from the Crystallography Open Database"}, "values": {"static_permittivity": 11.5, "electronic_permittivity": 7.79, "ionic_permittivity": 3.74, "refractive_index": 2.79, "principal_refractive_indices": [2.308, 2.352, 3.536], "birefringence": 1.228, "reflectance_below_the_gap": 0.223, "electronic_polarisability_Å3_per_formula_unit": 48.8, "static_permittivity_tensor": [[9.42, 0, 0], [0, 10.4, 0], [0, 0, 14.8]], "electronic_permittivity_tensor": [[5.53, 0, 0], [0, 5.33, 0], [0, 0, 12.5]], "born_charges_e": [{"site": "Cs1", "mean": 1.41, "tensor": [[1.99, 0, 0], [0, 0.92, 0], [0, 0, 1.31]]}, {"site": "Cs2", "mean": 1.16, "tensor": [[0.99, 0, 0], [0, 1.62, 0.07], [0, 0.12, 0.86]]}, {"site": "Au", "mean": -0.2, "tensor": [[-0.68, 0, 0], [0, -0.71, 0], [0, 0, 0.79]]}, {"site": "Ge1", "mean": -0.88, "tensor": [[-0.6, 0, 0], [0, -1.08, -0.01], [0, -0.36, -0.95]]}, {"site": "Ge2", "mean": -0.88, "tensor": [[-1.05, 0, 0.06], [0, -0.64, 0], [-0.4, 0, -0.96]]}], "infrared_active_frequencies_cm-1": [30, 32, 47, 54, 57, 63, 67, 67, 77, 80, 116, 123, 124, 194, 202, 203, 204, 265], "permittivity_that_each_adds": [0.95, 0.37, 0.13, 0.35, 0.21, 0.07, 0.82, 0.0, 0.0, 0.58, 0.03, 0.01, 0.2, 0.0, 0.0, 0.0, 0.0, 0.0], "other_optical_frequencies_cm-1": [19, 25, 27, 31, 38, 40, 41, 46, 51, 52, 57, 58, 64, 68, 69, 70, 74, 116, 123, 124, 167, 167, 194, 202, 203, 204, 264], "highest_polar_longitudinal_frequency_cm-1": 265}, "ground_state": {"method": "r²SCAN", "program": "dft", "energy_above_hull_meV_per_atom": 0, "magnetic_order": "none"}, "notes_on_the_results": {"notes": ["The k-mesh may be coarse for the vibrations. It wasn't refined further, since a small error in their forces would change the static permittivity by under 4%.", "The least direct gap is only 1.20 eV in r²SCAN, whose gaps are usually too narrow, so the electronic permittivity and the figures that grow with it may be too large. In our tests r²SCAN's ε∞ was 7% above measurement in GaAs, but 29% in Cu₂O, whose band edge has d states.", "Of the 3.74 that the ions add to the mean permittivity, 0.95 comes from the vibration at 30 cm⁻¹ (kinetic energy 85% Cs), 0.82 from that at 67 cm⁻¹ (71% Cs, 18% Ge and 11% Au) and 0.58 from that at 80 cm⁻¹ (64% Cs and 35% Ge). The polar vibrations' mean frequency, weighted by what each adds and taken over inverse squares, is 43 cm⁻¹.", "The lowest optical vibration's kinetic energy is 40% Au, 34% Ge and 26% Cs, and the highest one's 100% Ge.", "The lowest frequency is too near zero to tell whether the crystal would distort, since for such a vibration a real one under 20 cm⁻¹ can't be told from an imaginary one.", "The structure's symmetry forbids piezoelectricity."]}, "run_times": {"this_property": ["r²SCAN DFPT Γ-point phonons, permittivity and Born charges with their ground state (16 atoms, 48 k-points, 168-point k-mesh for the density and further k-points of its own for the field's response): 4.0 min on 16 vCPUs (AMD EPYC)."]}}